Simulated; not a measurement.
{"formula": "K2AgVS4", "space_group": "Fddd", "property": "relaxed structure and ground state", "method": {"name": "PBE", "program": "VASP 6.6.1", "in_general": "The crystal is relaxed with density functional theory in VASP, a plane-wave PAW code, using PBE, a GGA functional, with spin. DFT starts from a learned potential's guess (PET-MAD or PET-OMat) where that lies near the starting structure, and from the starting structure too where the guess goes far. A few collinear magnetic orders are tried wherever a moment survives, and the relaxation keeps the starting symmetry unless such an order lowers it. All this is at 0 K, for perfectly ordered crystals, without zero-point energy, spin–orbit coupling, a Hubbard U or long-range dispersion forces. VASP gives the energies, forces and stresses, and our own optimiser moves the atoms and the cell, with the stress corrected for the finite cutoff."}, "structure": {"origin_choice": 2, "cell": {"a": 5.815, "b": 13.242, "c": 22.729}, "sites": [["K", "16g", 0.125, 0.125, 0.4448], ["Ag", "8a", 0.125, 0.125, 0.125], ["V", "8b", 0.125, 0.125, 0.625], ["S", "32h", 0.078, 0.2758, 0.9315]], "relaxed_in": "PBE", "starting_structure": "a measured one from the Crystallography Open Database", "before_relaxation": {"space_group": "Fddd", "origin_choice": 2, "cell": {"a": 5.807, "b": 12.939, "c": 22.296}, "sites": [["K", "16g", 0.125, 0.125, 0.4442], ["Ag", "8a", 0.125, 0.125, 0.125], ["V", "8b", 0.125, 0.125, 0.625], ["S", "32h", 0.0781, 0.2739, 0.9324]]}}, "values": {"volume_Å3_per_atom": 27.35, "density_g_per_cm3": 2.77, "formation_energy_eV_per_atom": -0.964, "band_gap_eV": 1.31, "least_direct_gap_eV": 1.41, "magnetic_order": "none"}, "measured": ["Measured at an unlisted temperature: a = 5.807 Å, b = 12.939 Å and c = 22.296 Å (Bensch and Dürichen, Chemische Berichte, 1996; COD 1509426). The relaxed volume is 4.5% larger. In the measured cell, the relaxed fractional coordinates put every atom within 0.04 Å of its measured place."], "notes_on_the_results": {"notes": ["Relaxed K₂AgVS₄: space group Fddd, 16 atoms in the primitive cell, 27.35 Å³ per atom, 2.77 g/cm³", "Neighbours: K has 8 S (4 at 3.32, 2 at 3.51 and 2 at 3.77 Å). Ag has 4 S at 2.52 Å and 2 V at 2.91 Å [AgS₄ tetrahedron, angles 94 to 119°]. V has 4 S at 2.18 Å and 2 Ag at 2.91 Å [VS₄ tetrahedron, angles 106 to 115°]. S has 1 V at 2.18 Å, 1 Ag at 2.52 Å (V–S–Ag 76°) and 4 K (2 at 3.32, 1 at 3.51 and 1 at 3.77 Å). The shortest K–Ag distance is 3.95 Å and K–V 3.95 Å.", "Formation energy: −0.964 eV per atom, from bcc K (space group Im-3m), fcc Ag (space group Fm-3m), bcc V (space group Im-3m) and orthorhombic S₈ (space group Fddd).", "Magnetism: no moments survive from a start with parallel spins.", "Band gap (PBE): 1.31 eV, indirect, from a point near k = (0.48, 0, 0) to Γ. The least direct gap is 1.41 eV, at a point near k = (0.48, 0, 0). Here k is in the reciprocal axes of the conventional cell."]}, "run_times": {"this_calculation": ["VASP, PBE single point, 2 runs (16 atoms): 56 s (15 k-points, spin-polarised, light settings) and 1.9 min (75 k-points) on 32 vCPUs.", "The learned potential PET-OMat, finite-difference Hessian to precondition DFT's relaxation (16 atoms): 10 s on 4 vCPUs (AMD EPYC).", "VASP, PBE relaxation (16 atoms, 15 k-points, 4 steps): 99 s on 32 vCPUs (AMD EPYC).", "VASP, PBE single point with band energies (16 atoms, 20 k-points, bands at 91 k-points): 4.2 min on 32 vCPUs (Intel Xeon).", "Together these used 4.7 vCPU-hours."]}}